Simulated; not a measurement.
{"formula": "MnSbS2Br", "space_group": "C2/m", "property": "altermagnetism and spin splitting", "method": {"name": "r²SCAN+rVV10", "program": "dft", "known_error": "Its classing of a given order agreed with a second analysis for all 137 antiferromagnets in our tests, so it is as sure as the calculated order and structure."}, "notes": ["These values belong to the calculated collinear order, which may well not be the real one, and another order would have others.", "The values leave out spin–orbit coupling.", "The remaining notes are on the crystal's structure and ground state.", "Without a U, the gap in r²SCAN+rVV10 of a compound with moments on an open d shell can be several times too narrow.", "r²SCAN+rVV10 can choose the wrong magnetic order, or give one to a crystal that really has none."], "values": {"is_altermagnet": false, "largest_spin_moment_within_a_sphere_μB": 4.38}, "structure": {"cell": {"a": 12.559, "b": 3.84, "c": 9.47, "beta": 91.63}, "sites": [["Mn", "2a", 0, 0, 0], ["Mn", "2c", 0, 0, 0.5], ["Sb", "4i", 0.2908, 0, 0.1921], ["S", "4i", 0.0728, 0, 0.7571], ["S", "4i", 0.361, 0, 0.9489], ["Br", "4i", 0.3655, 0, 0.5672]], "relaxed_in": "r²SCAN+rVV10", "starting_structure": "a measured one from the Crystallography Open Database"}, "ground_state": {"method": "r²SCAN+rVV10", "program": "dft", "energy_above_hull_meV_per_atom": 0, "magnetic_order": "antiferromagnetic"}, "notes_on_the_results": {"notes": ["In the calculated order, spins are opposed in all of the Mn1–Mn1 pairs at 3.84 Å and in all of the Mn2–Mn2 pairs at 3.84 Å. An element's sites are numbered as they come in the structure. The real crystal's pattern can be another.", "It isn't an altermagnet, since a translation takes one spin's atoms to the other's, which makes the two spins' bands the same at every k-point. None of the orders that were searched is one."]}}